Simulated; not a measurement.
{"formula": "Ca2CeMoO6", "space_group": "P2_1/c", "property": "Bader charges", "method": {"name": "r²SCAN+U (U = 1 eV on Ce and 2.7 eV on Mo), with Bader's analysis of the density", "program": "our DFT code", "known_error": "In our tests on over 100 crystals, our DFT code's and VASP's mean charges of an element differed by 0.01 e in the median, and by about 0.3 e at most, in perchlorates, where our DFT code's match a calculation with all the electrons."}, "notes": ["A Bader charge is not an oxidation state: in a salt it's usually smaller, and in an alloy it also counts how the atoms share the space.", "Our own script averages the atoms' charges, and gives any maximum of the density on a bond between two like atoms of a non-metal or metalloid to those atoms.", "The remaining notes are on the crystal's structure and ground state.", "The gap in r²SCAN+U may be too narrow, but a U on Mo or W can also open a gap in a crystal that is really a metal.", "r²SCAN+U can choose the wrong magnetic order, or give one to a crystal that really has none."], "structure": {"cell": {"a": 5.637, "b": 5.853, "c": 9.88, "beta": 124.82}, "sites": [["Ca", "4e", 0.228, 0.0545, 0.7468], ["Ce", "2a", 0, 0, 0], ["Mo", "2d", 0.5, 0, 0.5], ["O", "4e", 0.1415, 0.1944, 0.4395], ["O", "4e", 0.2525, 0.7155, 0.4318], ["O", "4e", 0.3845, 0.0516, 0.2669]], "relaxed_in": "r²SCAN+U (U = 1 eV on Ce and 2.7 eV on Mo)", "starting_structure": "a calculated one from the Alexandria database"}, "values": {"mean_charges_e": {"Ca": 1.6, "Ce": 2.32, "Mo": 2.37, "O": -1.31}, "mean_basin_volumes_Å3": {"Ca": 12.0, "Ce": 15.4, "Mo": 10.6, "O": 14.0}}, "ground_state": {"method": "r²SCAN+U", "program": "our DFT code", "energy_above_hull_meV_per_atom": 63, "magnetic_order": "ferromagnetic"}, "run_times": {"this_property": ["Our DFT code, r²SCAN+U single point with Bader charges (20 atoms, 192 k-points, spin-polarised): 68 s on 16 vCPUs (Intel Xeon)."]}}